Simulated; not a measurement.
{"material": "amorphous Fe₅₆B₂₄Ta₂₀", "nominal_atomic_percent": {"B": 24.0, "Fe": 56.0, "Ta": 20.0}, "how_its_cells_were_made": "The learned potential PET-OMat-S 1.0 cooled 4 melts of about 100 atoms (starting temperature 3400 to 4000 K) at 95 to 110 K/ps, with its pressure corrected to DFT's, to 45% of their starting temperature, and then to 300 K in a few ps. VASP, in r²SCAN at one k-point, with collinear spin from a ferromagnetic start, then relaxed each glass's atoms and volume at 0 K. So fast a quench leaves more disorder than a real glass has, and the composition may really crystallise or unmix.", "cell": "Number 3 of 4. One cell's values scatter about the glass's.", "atoms_in_the_cell": {"B": 24, "Fe": 56, "Ta": 20}, "structure": {"method": "A learned potential's quench, relaxed in r²SCAN by VASP.", "cubic_cell_side_angstrom": 10.464, "positions_angstrom": {"B": [[1.6, 0.27, 0.9], [6.27, 6.44, 10.31], [6.94, 9.35, 1.56], [0.98, 9.78, 5.15], [1.17, 9.04, 0.62], [9.54, 4.09, 8.46], [1.81, 3.4, 5.58], [0.22, 6.42, 9.95], [5.46, 1.72, 6.52], [2.32, 0.79, 2.46], [2.59, 3.02, 10.01], [4.8, 6.54, 9.34], [4.44, 4.89, 2.94], [7.73, 0.82, 9.61], [1.34, 7.85, 2.05], [8.63, 7.1, 4.77], [9.54, 5.6, 4.78], [0.05, 9.62, 6.65], [0.09, 2.69, 8.09], [5.8, 3.86, 3.63], [2.63, 7.03, 6.13], [8.75, 9.55, 1.68], [8.26, 2.1, 4.65], [5.55, 8.24, 7.61]], "Fe": [[6.82, 9.84, 8.17], [7.94, 4.09, 4.01], [8.62, 8.52, 7.27], [8.9, 2.77, 6.59], [9.5, 6.27, 8.21], [4.37, 8.28, 5.7], [3.06, 4.36, 1.12], [6.59, 3.31, 5.72], [5.29, 0.5, 4.75], [2.46, 4.06, 3.53], [2.75, 9.91, 9.45], [7.54, 4.27, 7.92], [9.29, 9.1, 5.0], [4.75, 3.03, 10.44], [2.12, 3.28, 7.85], [0.82, 4.31, 9.72], [1.55, 1.66, 4.21], [7.1, 2.79, 10.43], [3.44, 4.91, 9.1], [8.7, 5.83, 2.63], [9.02, 3.58, 1.58], [7.84, 0.84, 1.13], [4.6, 6.29, 1.14], [2.78, 6.43, 2.61], [5.87, 4.75, 9.36], [5.41, 0.34, 2.09], [2.14, 8.09, 4.23], [4.41, 4.1, 5.0], [1.57, 6.18, 8.04], [9.31, 2.48, 9.84], [5.67, 0.66, 10.11], [6.84, 2.28, 2.79], [9.33, 1.62, 2.76], [1.38, 5.62, 4.81], [3.55, 2.15, 5.83], [7.01, 7.04, 8.43], [10.04, 0.09, 0.28], [6.8, 8.53, 5.66], [7.08, 7.2, 1.44], [3.87, 6.29, 4.55], [7.32, 0.73, 6.13], [2.13, 8.95, 6.76], [3.06, 10.29, 4.43], [3.72, 1.71, 8.64], [3.52, 7.63, 8.08], [8.17, 8.15, 3.13], [3.4, 1.27, 0.63], [2.92, 4.97, 6.54], [10.44, 7.16, 3.51], [9.94, 7.82, 1.03], [0.22, 4.49, 6.74], [1.18, 1.48, 9.5], [9.86, 0.88, 5.16], [6.7, 2.01, 8.18], [8.04, 5.88, 6.3], [4.82, 3.49, 7.56]], "Ta": [[0.16, 7.29, 6.15], [3.16, 9.24, 1.77], [0.45, 8.68, 8.83], [6.41, 6.11, 4.12], [6.42, 4.61, 1.62], [8.54, 5.41, 10.3], [5.32, 5.97, 6.9], [5.34, 8.39, 3.16], [10.34, 3.5, 4.16], [5.22, 8.61, 10.24], [1.09, 2.49, 1.5], [7.61, 10.42, 3.66], [4.4, 10.21, 7.26], [0.62, 5.45, 1.67], [2.41, 7.11, 10.42], [9.32, 0.57, 8.01], [1.49, 0.99, 6.88], [8.14, 8.84, 9.95], [4.08, 2.29, 2.92], [0.42, 9.9, 2.86]]}}, "density": {"method": "The volume that VASP's r²SCAN gave after the learned potential's quench.", "known_error": "Against 31 measured amorphous metals it was 3% high on average, and its root-mean-square error in a change was 9%.", "g_per_cm3": 10.2}}